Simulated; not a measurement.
{"formula": "Ba2NpO2(PO4)2", "space_group": "C2/m", "property": "Mössbauer parameters", "of": {"nucleus": "237Np"}, "method": {"name": "r²SCAN", "program": "dft", "known_error": "In our tests its isomer shifts missed 6 measured ones by 6 mm/s on average, of a range of 92."}, "notes": ["The parameters are for atoms at rest. They are calculated with harder PAW data than usual. Velocities are for the γ ray of 59.54 keV. They are calculated without the U, on the structure and in the magnetic order that r²SCAN+U gave. The coupling is eQVzz, for the ground level's tabulated quadrupole moment Q of +3886 mb (Stone, IAEA, INDC(NDS)-0833, 2021).", "The isomer shift is against NpAl₂, from the density at the nucleus by a straight line that is fitted to the measured shifts of 6 sites. So few sites, of which only one is in a metal, make the known error itself unsure. The one of Np(VI) was missed by 16 mm/s when it was left out of the fit. We haven't compared this nucleus's calculated couplings with measured ones.", "Spin–orbit coupling is left out, which can move the gradients at and beside Np. In our tests it moved some heavy elements' by next to nothing, and Bi's in Bi₂Se₃ by over half.", "The gradients are those of the magnetic state, whose order, uneven filling of the orbitals or slight distortion can give a site a gradient or an asymmetry that the structure's symmetry forbids.", "The remaining notes are on the crystal's structure and ground state.", "The ground state's moments on neptunium are the spins alone, without the orbital moments that spin–orbit coupling brings. The real moments on neptunium, and their order, may be quite different, or they may vanish.", "With spin–orbit coupling a gap in r²SCAN+U is usually too narrow, so it needn't be nearer the real one than the gap without.", "r²SCAN+U can choose the wrong magnetic order, or give one to a crystal that really has none."], "caution": "The crystal's structure or ground state is in some doubt; see the notes after the results.", "structure": {"cell": {"a": 12.571, "b": 5.465, "c": 6.999, "beta": 103.02}, "sites": [["Ba", "4i", 0.3373, 0, 0.2927], ["Np", "2a", 0, 0, 0], ["P", "4i", 0.3525, 0, 0.7758], ["O", "4i", 0.0291, 0, 0.7649], ["O", "4i", 0.2431, 0, 0.629], ["O", "4i", 0.4482, 0, 0.6774], ["O", "8j", 0.1411, 0.2738, 0.084]], "relaxed_in": "r²SCAN+U (U = 1 eV on Np)", "starting_structure": "a guess, made by putting other elements into another crystal's structure, and relaxing or resizing it with learned potentials"}, "values": {"sites": {"Np": {"isomer_shift_mm_per_s": -49, "quadrupole_coupling_mm_per_s": null}}}, "ground_state": {"method": "r²SCAN+U", "program": "dft", "energy_above_hull_meV_per_atom": 0, "magnetic_order": "ferromagnetic", "kind_of_order_is_decided_in_this_method": false}, "notes_on_the_results": {"notes": ["At Np the calculation gives a quadrupole coupling eQVzz of +224.30 mm/s, from Vzz = +115 towards a neighbouring O and η = 0.47, with Vzz in 10²¹ V/m².", "No quadrupole coupling is given as a value, since the f shell may be partly filled, and this calculation can't be relied on for which of its orbitals are filled.", "No hyperfine field is given, since at Np it usually comes mostly from the 5f electrons' orbital moment, which needs spin–orbit coupling.", "The remaining notes are on the crystal's structure and ground state.", "The magnetic order is undecided, since the lowest states are too close to rank with confidence.", "The gap depends on the order: in r²SCAN+U and on the same k-points, another state, with opposed spins and no net moment, has a gap that is 0.07 eV wider.", "The electrons with a U may settle in several states, and this is the lowest that a search found in this cell."]}, "run_times": {"this_property": ["r²SCAN single point (15 atoms, 48 k-points, spin-polarised): 27 s on 4 vCPUs (AMD EPYC).", "r²SCAN single point (15 atoms, 192 k-points, spin-polarised): 19 s on 16 vCPUs (AMD EPYC).", "r²SCAN single point with electric field gradients (15 atoms, 192 k-points, spin-polarised, 800 eV cutoff): 76 s on 16 vCPUs (Intel Xeon).", "Together these used 27 vCPU-minutes."]}}